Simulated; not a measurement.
{"step": "CH3CH2I* → C2H5* + I*", "covered_by": "Cl*, 6 in the cell, or 6.0 a nm²", "face": "Rh(111)", "about": "Part of a network of reactions for the thermal atomic layer deposition of Rh on itself. The slab was cut from the crystal at rev-vdW-DF2's lattice (a = 3.811 Å), and is 6.6 Å thick, with its lowest 50% of atoms held. In rev-vdW-DF2's tests of this slab with Cl, CO and an adatom, a finer k-mesh than the energies' moved an energy of adsorption by up to 0.01 eV (0.6%), a wider cell (where the site was the same) by 0.04 eV (2.1%), and more held layers by 0.06 eV (3.0%), where the percentages are of those energies' mean size. The clean slab has no moment in rev-vdW-DF2, but r²SCAN+rVV10 has a magnetic state that is 3 meV an atom lower, which isn't used.", "method": "Plane-wave PAW DFT in our DFT code. rev-vdW-DF2 made the structures and vibrations, from starts that learned potentials proposed, and r²SCAN+rVV10, optB88-vdW and RPBE are single points on those structures. optB88-vdW is close kin to rev-vdW-DF2, so their agreement shows little. RPBE has no dispersion, so it binds large fragments too weakly, to the slab and to each other. A star marks what is adsorbed. Energies are electronic, with no zero-point energy unless they say so. PET-MAD ran with D3 dispersion. The slab is Rh64, with its lowest 32 atoms held, in a cell of 1.01 nm² by 25 Å, with a dipole correction. Its k-mesh is 2×2 shifted for structures and 3×3 shifted for energies, which are extrapolated from a Gaussian smearing of 0.2 eV. Each energy had a search for lower electronic states. rev-vdW-DF2's also tested for a magnet, and the other methods have spin only where it found one. In a bond or a structure the slab's atoms are marked (s) and the layer's (l), and z is from the slab's highest atom under the layer alone. Atoms count as bonded within 1.22 times the sum of their covalent radii plus 0.1 Å, and hollows of different stacking aren't told apart. Wavenumbers are with the slab held still, so by the reduced mass the stretch of a bond to one of its atoms is too low, by up to about half where that atom is much the lighter. The layer is held still too, so the stretch of a heavy atom's bond to one of its light atoms can be several times too low. The layer's copies are spectators, and whatever the equation names is added to them. Every structure has that same count, which stay whole on the slab but are arranged anew, and its energy is taken against the layer alone, as its own search arranged it, which needn't be the lowest way. What is added can squeeze the spectators into the rest of a small cell, which can cost more than on a wide face at this coverage. Only a metal atom that is added, bare or in a complex, may bond to spectators, and not if one of its ligands is their like. Any other bond to one counts as another species, and so as another step. Whether such a layer would form, or last at a process's temperature, isn't tested here. Each reactant and product is at its lowest found, in a cell of its own with the whole layer.", "the_layer_alone_in_rev-vdW-DF2": {"copies_by_their_bonds": {"Cl to 3 Rh": 4, "Cl to 2 Rh": 2}}, "search": "The learned potential PET-MAD began 18 scans and 40 guesses with the bonds half made, tried tops in 112 further arrangements of the spectators, and refined the lowest. DFT tried 3 of its lowest paths, and a lower one may exist. Moves between sites, of the spectators too, are taken to be faster than the step.", "known_errors": ["Against 15 barriers of small molecules on Ru, Rh, Ir and NiAl, derived from measurements (three are those of functionals that match molecular beams, one of them RPBE), the mean absolute error was 0.41 eV (46% of the mean size) in rev-vdW-DF2, 0.50 (55%) in r²SCAN+rVV10, 0.35 (39%) in optB88-vdW and 0.16 (18%) in RPBE. On average rev-vdW-DF2 put the 7 from the gas 0.56 eV (77%) too low, the 5 splittings on the surface 0.29 eV (31%) too low and the 3 recombinations 0.28 eV (22%) too high. In rev-vdW-DF2, 29 differences between them of over 0.2 eV (0.87 on average) were 58% off, and 86% had the right sign. So rev-vdW-DF2 missed our pass mark (0.2 eV and 25%, with differences under 50% off and 85% right in sign). RPBE met it. Trends between faces are barely tested. No measured case had a halogen, a precursor or a large ligand, or was on Mo or a silicide.", "That check is of clean faces. Among spectators only two values were checked, water's binding among O on Ru and CO's barrier to burning among O on Rh (with 0.44 of a layer, against the measured 0.5), and the mean absolute error was 0.18 eV (20% of the mean size) in rev-vdW-DF2, 0.33 (37%) in r²SCAN+rVV10, 0.18 (21%) in optB88-vdW and 0.27 (30%) in RPBE. These are too few for a pass.", "A lower arrangement may exist. A fragment that is no step's reactant has seldom had such a start.", "Of 161 random states and tops on covered faces, a search twice as long from another seed found one lower by over 0.1 eV for 29 (18%), by 1.12 eV at most, and only a higher one for 25. It found one for 1 of the 2 that had none.", "In 14 random cases with no spin in the narrower cells, VASP's r²SCAN+rVV10 gave the saddles' heights over their two ends within 0.008 eV of this program's on average (1.0% of their mean size), and 0.04 eV at worst."], "outcome": "The top is a saddle that was converged on DFT's forces, with a negative curvature along its mode. DFT relaxations from its two sides gave the structures before and after it. Those could stop at 0.05 eV/Å, so either may be a shelf and no true minimum.", "top_above_the_reactants_eV": {"covered": {"rev-vdW-DF2": 0.87, "r²SCAN+rVV10": 0.95, "optB88-vdW": 0.89, "RPBE": 1.14, "range": "0.27 eV, 28% of their mean size (0.08 eV without RPBE)"}, "clean": {"rev-vdW-DF2": 0.39, "r²SCAN+rVV10": 0.39, "optB88-vdW": 0.4, "RPBE": 0.54}}, "top_above_the_free_molecule_eV": {"covered": {"rev-vdW-DF2": -0.15, "r²SCAN+rVV10": -0.28, "optB88-vdW": -0.23, "RPBE": 1.17, "range": "1.45 eV, 317% of their mean size (0.13 eV without RPBE)", "signs": "differ, but only by RPBE's"}, "clean": {"rev-vdW-DF2": -0.95, "r²SCAN+rVV10": -1.18, "optB88-vdW": -0.92, "RPBE": 0.22}}, "top_above_the_products_eV": {"covered": {"rev-vdW-DF2": 1.61, "r²SCAN+rVV10": 1.79, "optB88-vdW": 1.63, "RPBE": 1.49, "range": "0.30 eV, 18% of their mean size (0.18 eV without RPBE)"}, "clean": {"rev-vdW-DF2": 1.6, "r²SCAN+rVV10": 1.79, "optB88-vdW": 1.61, "RPBE": 1.55}}, "reaction_energy_eV": {"covered": {"rev-vdW-DF2": -0.74, "r²SCAN+rVV10": -0.84, "optB88-vdW": -0.74, "RPBE": -0.35, "range": "0.49 eV, 73% of their mean size (0.10 eV without RPBE)", "signs": "agree"}, "clean": {"rev-vdW-DF2": -1.21, "r²SCAN+rVV10": -1.4, "optB88-vdW": -1.21, "RPBE": -1.01}}, "rise_of_the_top_from_the_clean_face_eV": {"rev-vdW-DF2": 0.8, "r²SCAN+rVV10": 0.9, "optB88-vdW": 0.69, "RPBE": 0.95, "range": "0.26 eV, 31% of their mean size (0.21 eV without RPBE)", "signs": "agree"}, "rates": {"about": "By transition-state theory, at kT/h over the highest in free energy of the top and the two sides, with no tunnelling, diffusion or count of equivalent paths. Where two fragments meet, a constant is per site, and is to be multiplied by both coverages. The adsorbate's atoms vibrate harmonically on a rigid slab, with imaginary modes and those under 50 cm⁻¹ raised to that, which understates the entropy of what is loosely bound. They leave out the layer's own vibrations and the entropy of its arrangements.", "°C": [200, 300, 400], "forward": {"rev-vdW-DF2_zero_point_change_to_the_top_eV": -0.06, "rev-vdW-DF2_prefactor_over_the_top_at_300_°C_per_s": "1.2e+12", "log10_rate_constant_per_s": {"rev-vdW-DF2": [3.3, 4.9, 6.0], "r²SCAN+rVV10": [2.6, 4.3, 5.4], "optB88-vdW": [3.2, 4.8, 5.9], "RPBE": [0.5, 2.6, 4.0], "range": [2.8, 2.3, 2.0], "range_without_RPBE": [0.7, 0.6, 0.6]}}, "backward": {"rev-vdW-DF2_zero_point_change_to_the_top_eV": -0.03, "rev-vdW-DF2_prefactor_over_the_top_at_300_°C_per_s": "5.3e+12", "log10_rate_constant_per_s": {"rev-vdW-DF2": [-4.2, -1.2, 0.9], "r²SCAN+rVV10": [-6.0, -2.7, -0.4], "optB88-vdW": [-4.3, -1.3, 0.8], "RPBE": [-2.9, -0.1, 1.8], "range": [3.1, 2.6, 2.2], "range_without_RPBE": [1.8, 1.5, 1.3]}}, "from_the_gas": {"about": "Of an ideal gas that is trapped at every collision, and then either leaves or takes this step, on 15 sites a nm². It assumes a free way to where the path begins, which may be a ready hole in the layer, so the real chance may be orders of magnitude lower.", "collisions_per_site_and_s_at_10_Pa": [6500.0, 5900.0, 5400.0], "log10_chance_per_collision_if_the_way_in_is_free": {"rev-vdW-DF2": [-3.0, -3.2, -3.2], "r²SCAN+rVV10": [-1.7, -2.0, -2.3], "optB88-vdW": [-2.1, -2.5, -2.6], "RPBE": [-17.1, -14.8, -13.2], "range": [15.4, 12.8, 10.9], "range_without_RPBE": [1.3, 1.2, 0.9]}}}, "in_rev-vdW-DF2": {"apart": {"CH3CH2I*": "I to 1 Rh", "C2H5*": "C to 1 Rh", "I*": "I to 3 Rh"}, "along_the_path": {"before": {"eV_against_the_top_on_the_structures_mesh": -0.92, "parting_C5–I8_Å": 2.2, "bonded": "I to 1 Rh"}, "top": {"eV_against_the_top_on_the_structures_mesh": 0.0, "parting_C5–I8_Å": 2.64, "bonded": "I to 3 Rh"}, "after": {"eV_against_the_top_on_the_structures_mesh": -0.37, "parting_C5–I8_Å": 3.17, "bonded": "C to 1 Rh; I to 3 Rh"}}, "at_the_top": {"bonds_to_the_slab_Å": {"I8–Rh(s)": [2.61, 2.61, 2.62]}, "own_bonds_Å": {"C1–H2": 1.11, "C1–H3": 1.1, "C1–H4": 1.1, "C1–C5": 1.5, "C5–H6": 1.09, "C5–H7": 1.1}, "bader_charge_e": 0.36, "bader_charges_e": {"C1": 0.03, "H2": 0.04, "H3": 0.04, "H4": 0.01, "C5": -0.14, "H6": 0.07, "H7": 0.06, "I8": 0.27}, "work_function_eV": {"the_layer_alone": 5.45, "with_it": 5.03}, "wavenumbers_cm-1": "155i 78 89 98 125 143 175 228 251 551 827 880 971 1061 1174 1344 1378 1412 1431 2901 2952 2985 3026 3082", "to_the_nearest_spectators_Å": ["H6–Cl(l) 2.69", "H7–Cl(l) 2.73", "H3–Cl(l) 2.82"], "structure_Å": "C1 0.00 0.00 3.77; H2 -0.02 0.94 4.36; H3 1.00 -0.06 3.32; H4 -0.13 -0.83 4.48; C5 -1.09 0.09 2.75; H6 -2.12 -0.05 3.09; H7 -1.00 0.95 2.08; I8 -1.05 -2.47 2.10; Rh(s) -2.42 -3.04 -0.05; Rh(s) 0.31 -3.05 -0.05; Rh(s) -1.05 -0.65 0.22; Cl(l) -4.53 0.37 1.98; Cl(l) -2.37 3.30 1.84; Cl(l) 2.92 -1.51 1.84"}}, "doubts": ["The barrier to getting through the layer from the gas has no estimate here, and may be what limits this step."], "run_times": ["a search for a fragment's layers with the learned potential PET-MAD (80 atoms): 1,320 s on 16 vCPUs (AMD EPYC).", "anneals by molecular dynamics, and relaxations with a learned potential, and not DFT (70 atoms): 82 s on one shared H100.", "relaxations with a learned potential, and not DFT (70 atoms): 1 s on one shared H100.", "rev-vdW-DF2 relaxation of a slab in our DFT code, 5 runs (70 atoms): 43 to 91 s each on 16 vCPUs (AMD EPYC, Intel Xeon).", "rev-vdW-DF2 single point on a slab in our DFT code, with a search for lower electronic states, 4 runs (70 to 78 atoms): 23 to 790 s each on 16 vCPUs (AMD EPYC, Intel Xeon).", "a search for a fragment's poses with the learned potential PET-MAD (72 atoms): 374 s on 16 vCPUs (AMD EPYC).", "a search for a step's saddles with the learned potential PET-MAD, 2 runs (72 to 78 atoms): 909 to 2,002 s each on 16 vCPUs (AMD EPYC).", "a search for a fragment's poses among spectators with the learned potential PET-MAD (78 atoms): 529 s on 16 vCPUs (Intel Xeon).", "rev-vdW-DF2 search for a saddle and its ends in our DFT code, with the learned potential PET-MAD choosing the steps (78 atoms): 784 s on 16 vCPUs (AMD EPYC).", "r²SCAN+rVV10 single point on a slab in our DFT code, with a search for lower electronic states, 2 runs (70 to 78 atoms): 138 to 152 s each on 16 vCPUs (AMD EPYC).", "optB88-vdW single point on a slab in our DFT code, with a search for lower electronic states, 2 runs (70 to 78 atoms): 42 to 56 s each on 16 vCPUs (AMD EPYC, Intel Xeon).", "RPBE single point on a slab in our DFT code, with a search for lower electronic states, 2 runs (70 to 78 atoms): 34 to 140 s each on 16 vCPUs (AMD EPYC, Intel Xeon).", "rev-vdW-DF2 force constants of an adsorbate by finite differences in our DFT code, 2 runs (78 atoms): 383 to 415 s each on 16 vCPUs (AMD EPYC)."]}